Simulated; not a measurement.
{"formula": "AgCuS", "space_group": "Pnma", "property": "point defect", "of": {"defect": "F on S's site"}, "method": {"name": "r²SCAN supercell at one k-point, searched from several starting structures in PBEsol, corrected for its size, and set against HSE06's band edges", "program": "VASP 6.6.1, with our DFT code for the band edges and the permittivity, and pydefect 0.10.1 for the correction"}, "notes": ["Charges from +1 to −1 were calculated, in a supercell of 48 atoms whose images lie 10.3 Å apart. There, at one mean-value k-point, away from Γ, VASP relaxed twelve defect structures with PBEsol, and then, with r²SCAN, the best at each charge that the defect held. A relaxation stops, often at its first step in the second functional, once it is predicted to gain under 4 meV more in the first or 8 meV in the second, and that gain is counted. One that runs out of steps may have up to 50 meV left. The size correction (after Kumagai and Oba) uses a static permittivity of 12 to 22 by axis.", "Aligned by the mean electrostatic potential, HSE06's valence-band top lies 0.68 eV below r²SCAN's, and its conduction-band bottom 0.12 eV below r²SCAN's, whose gap is 0.66 eV with the supercell's settings. Unless it is said below, a deep level stays put while those edges move, so its depth changes by that edge's shift.", "F₂ is taken as no richer than at 1000 K and 1 bar, and all else is at 0 K.", "Only the nearest neighbours are listed, so longer bonds may be left out.", "The remaining notes are on the crystal's structure and ground state.", "A measured crystal that otherwise matches it is reported with a distortion to a lower symmetry, which the calculated one lacks.", "r²SCAN puts Cu's and Ag's filled d levels too high, so such a compound's gap is typically 0.6 to 1.1 eV too narrow, and can close."], "structure": {"cell": {"a": 8.156, "b": 3.98, "c": 6.577}, "sites": [["Ag", "4c", 0.0127, 0.25, 0.1787], ["Cu", "4c", 0.24, 0.25, 0.8015], ["S", "4c", 0.2268, 0.25, 0.4519]], "relaxed_in": "r²SCAN", "starting_structure": "a measured one from the Crystallography Open Database"}, "values": {"host_band_gap_eV": 1.22, "stable_charges": [1, -1], "transition_levels": [{"charges": "+1/-1", "above_valence_band_eV": 0.65, "below_conduction_band_eV": 0.57}], "formation_energy_with_fermi_level_at_valence_band_top_eV": {"+1": 1.01, "-1": 2.31}, "formation_energy_with_fermi_level_in_mid_gap_eV": 1.62, "growth_for_these_energies": {"favours_the_defect": "most", "chemical_potentials_from_elements_at_0_K_eV": {"F": -2.67, "S": -0.42}, "in_equilibrium_with": ["the phases into which the crystal would decompose, in its place", "solid Cu₃S₂ (structure by analogy)", "solid CuS from our own calculations", "solid CuF₂ from the Materials Project"]}}, "ground_state": {"method": "r²SCAN", "program": "our DFT code", "energy_above_hull_meV_per_atom": 17, "magnetic_order": "none"}, "notes_on_the_results": {"notes": ["The level (+1/−1) takes more than one electron at once (negative U), and there the charge 0 lies 0.48 eV higher by a hydrogen-like estimate.", "At a charge of +1, it has 2 Cu at 2.13 Å and 2 Ag at 2.35 to 2.38 Å, where S had 3 Cu at 2.24 to 2.30 Å and 2 Ag at 2.50 Å (of which 1 Cu is now 3.23 Å away), and lies 0.6 Å off the site. At a charge of −1, it has 2 Cu at 2.11 Å and 1 Ag at 2.35 Å, where S had 3 Cu at 2.24 to 2.30 Å and 2 Ag at 2.50 Å (of which 1 Ag is now 3.41 Å away and 1 Cu is now 3.41 Å away), and lies 1.2 Å off the site, and one Ag atom has moved 0.8 Å towards the defect's site.", "These energies put the crystal 17 meV per atom above its competing phases of other formulas, which is within the functional's error, so it is taken as level with them, which narrows the chemical potentials' range or fixes them.", "The remaining notes are on the crystal's structure and ground state.", "The crystal's relaxation began in space group Pmc2_1 with 12 atoms in the primitive cell, and ended within 0.03 Å of the higher symmetry of space group Pnma."], "on_the_method": {"known_error": "Twenty donors' levels were 0.15 eV from measured ones on average, but the seven deeper than 0.1 eV were 0.4 off and the worst 1.4; formation energies were 0.5 eV off for Schottky and Frenkel pairs, nearly all in halides, and a like calculation of neutral oxygen vacancies was 0.8 eV off."}}, "run_times": {"this_property": ["Our DFT code, r²SCAN single point (12 atoms, 54 k-points): 10 s on 4 vCPUs (AMD EPYC).", "Our DFT code, HSE06 single point with band energies (12 atoms, 72 k-points, bands at 2 k-points): 2.3 min on 16 vCPUs (AMD EPYC).", "Our DFT code, r²SCAN single point with band energies (12 atoms, 108 k-points, bands at 4 k-points): 13 s on 4 vCPUs (AMD EPYC).", "Our DFT code, r²SCAN DFPT Γ-point phonons, permittivity and Born charges with their ground state (12 atoms, 200 k-points, further k-points of its own for the field's response): 2.1 min on 16 vCPUs (AMD EPYC).", "pydefect, finite-size charge corrections, 11 runs: 3 to 4 s each on 4 vCPUs (AMD EPYC), summing to 36 s.", "Its runs, timed or not, include those on the perfect crystal, and any on an element, but not those behind its hull of competing phases."]}}